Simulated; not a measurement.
{"formula": "Ag6TcF12", "space_group": "R-3", "property": "electric field gradients and quadrupole couplings", "method": {"name": "r²SCAN", "program": "dft", "known_error": "In our tests on 74 crystals, none a known magnet or with a U, 83 quadrupole couplings lay typically 10% from the measured ones, but small ones can be far off, and in four salts with nearly degenerate d orbitals Fe's Mössbauer splittings were mostly 1.6 to 3 times too large."}, "notes": ["The gradients are for atoms at rest. Vzz is the tensor's principal value of largest size. A coupling is the size of eQVzz/h, for the isotope's tabulated quadrupole moment Q (Stone, IAEA, INDC(NDS)-0833, 2021). A site's number counts its element's sites in the structure's order.", "The gradients are those of the magnetic state, whose order, uneven filling of the orbitals or slight distortion can give a site a gradient or an asymmetry that the structure's symmetry forbids. Where it makes a site's atoms differ, the largest is given. An NQR line leaves out the hyperfine field of that order, which would split it.", "The remaining notes are on the crystal's structure and ground state.", "Without a U, r²SCAN can turn an insulating oxide or halide with moments into a metal.", "r²SCAN can give a metal moments that are too large, or that the real one lacks, and can choose the wrong order."], "caution": "Some of these results are doubtful; see the notes after them.", "structure": {"cell": {"a": 10.083, "c": 9.726}, "sites": [["Ag", "18f", 0.0378, 0.248, 0.6474], ["Tc", "3a", 0, 0, 0], ["F", "18f", 0.0184, 0.2289, 0.396], ["F", "18f", 0.0575, 0.181, 0.8901]], "relaxed_in": "r²SCAN", "starting_structure": "a calculated one from the Alexandria database"}, "values": {"sites": {"Ag": {"Vzz_1e21_V_per_m2": 2.61, "asymmetry": 0.04}, "Tc": {"Vzz_1e21_V_per_m2": 1.48, "asymmetry": 0.0, "Vzz_axis": "along c", "isotope": "99Tc", "quadrupole_coupling_size_MHz": 4.61, "highest_NQR_line_MHz": 0.768}, "F1": {"Vzz_1e21_V_per_m2": 6.35, "asymmetry": 0.49}, "F2": {"Vzz_1e21_V_per_m2": 9.76, "asymmetry": 0.18}}}, "ground_state": {"method": "r²SCAN", "program": "dft", "energy_above_hull_meV_per_atom": 0, "magnetic_order": "ferromagnetic"}, "notes_on_the_results": {"notes": ["By Löwdin's projections, Tc's d orbitals hold 4.76 electrons, and dxy + dx²−y² − (dxz + dyz)/2 − dz² is −0.04, with z along the axis of Vzz. These counts move charge from anions to cations, so they compare only between sites with like neighbours, and to about 0.03 electron. A positive imbalance makes Vzz more positive, but uneven p orbitals, which aren't counted, often outweigh it.", "At Ag, F1 and F2, a coarser mesh of k-points may change the gradient by up to a quarter, or by 0.04 × 10²¹ V/m² where it is small.", "The remaining notes are on the crystal's structure and ground state.", "The ground state's Fermi level lies about 0.3 eV below a gap of about 1.7 eV, with 2 holes between them for every 19 atoms."]}, "run_times": {"this_property": ["r²SCAN single point with electric field gradients, 2 runs (19 atoms, spin-polarised): 20 s (320 k-points) and 1.8 min (800 k-points) on 16 vCPUs.", "r²SCAN single point (19 atoms, 324 k-points, spin-polarised): 26 s on 16 vCPUs (AMD EPYC).", "Together these used 41 vCPU-minutes."]}}